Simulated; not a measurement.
{"formula": "ZrCr3", "space_group": "R-3m", "property": "relaxed structure and formation energy", "method": {"name": "r²SCAN", "program": "dft", "known_error": "On magnetic metals in our tests, it missed measured formation enthalpies by 0.08 eV per atom and volumes by 2% on average. Its competing phases and elements may have used any of our builds. Put on one zero, their energies agreed within 0.13 meV per atom in nine of ten, but about one magnetic run in fifty ended in another state."}, "notes": ["The hull is built from a list of measured and predicted phases of these elements, in the same method. Most of those were relaxed by a learned potential and then loosely by DFT, which in a few left the potential's cell as it was.", "In our tests the cohesive energies of 22 transition metals missed by 0.4 eV per atom on average, and a compound carries its elements' errors in proportion.", "The states at the Fermi level are averaged over about 0.1 eV.", "A label such as Zr1 counts that element's sites, in the structure's order.", "The formation energy is relative to ω-Zr (lower in r²SCAN than its usual form) and antiferromagnetic bcc Cr.", "Our list of phases has no other structure of this formula, so none was compared.", "r²SCAN puts the magnetic metals Cr, Fe and Co too low in energy beside many of their compounds, so one that has been made can seem unstable, most of all where that element is among its competing phases. In our tests, the formation energies of CoSb, Co₂P, Zr₂Co, HfCo₂, FeGe, FeSi and Cr₃Si lay about 0.1 to 0.2 eV per atom above measured ones, but those of Pt's alloys with Cr or Fe (CrPt₃, FePt, FePt₃ and Fe₃Pt) lay about as far below.", "r²SCAN can give a metal moments that are too large, or that the real one lacks, and can choose the wrong order.", "r²SCAN's large moments on Cr made several metals' volumes over 5% too large in our tests."], "caution": "Some of these results are doubtful; see the notes after them.", "values": {"formation_energy_eV_per_atom": 0.23, "energy_above_hull_meV_per_atom": 230, "cohesive_energy_eV_per_atom": 3.81, "band_gap_eV": 0.0, "states_at_fermi_level_per_eV_per_atom": 0.54, "unenhanced_sommerfeld_coefficient_mJ_per_K2_per_mol_of_atoms": 1.28, "density_g_per_cm3": 6.3, "volume_Å3_per_atom": 16.3, "magnetic_order": "ferrimagnetic", "kind_of_order_is_decided_in_this_method": true, "net_moment_μB_per_formula_unit": 2.58, "dimensions_of_bonding": 3, "is_polar": false, "nearest_neighbours_Å": {"Cr–Cr": 2.44, "Zr–Cr": 2.94}, "neighbours": {"Zr1": "18 Cr (6 at 3.14 and 12 at 3.30 Å) and 2 Zr at 3.26 Å", "Zr2": "12 Cr (3 at 2.94, 6 at 3.05 and 3 at 3.19 Å) and 4 Zr (1 at 3.26 and 3 at 3.33 Å)", "Cr1": "6 Cr at 2.50 Å and 6 Zr at 3.19 Å [icosahedron]", "Cr2": "6 Cr at 2.44 Å and 3 Zr at 3.14 Å", "Cr3": "7 Cr at 2.44 to 2.74 Å and 5 Zr (1 at 2.94, 2 at 3.05 and 2 at 3.30 Å)"}, "lowest_mixture_of_other_formulas": [{"formula": "Cr", "share_of_atoms": 0.75}, {"formula": "Zr", "share_of_atoms": 0.25}], "energy_above_that_mixture_meV_per_atom": 230}, "structure": {"cell": {"a": 5.442, "c": 22.876}, "sites": [["Zr", "3a", 0, 0, 0], ["Zr", "6c", 0, 0, 0.1424], ["Cr", "3b", 0, 0, 0.5], ["Cr", "6c", 0, 0, 0.3337], ["Cr", "18h", 0.1678, 0.8322, 0.4152]], "relaxed_in": "r²SCAN", "before_relaxation": {"source": "a guess, made by putting other elements into a known structure and scaling its cell", "space_group": "R-3m", "cell": {"a": 4.934, "c": 25.24}, "sites": [["Zr", "3a", 0, 0, 0], ["Zr", "6c", 0, 0, 0.1367], ["Cr", "3b", 0, 0, 0.5], ["Cr", "6c", 0, 0, 0.3326], ["Cr", "18h", 0.1656, 0.8344, 0.4132]]}}, "notes_on_the_results": {"notes": ["DFT reaches this structure both by itself and after a learned potential has taken the relaxation's first steps. No distortion of lower symmetry was looked for, except any that an order of spins or orbitals brings, so the crystal may be unstable against one.", "The crystal's relaxation moved far from the starting structure."]}, "run_times": {"relaxation_and_ground_state": ["The learned potential PET-OMat, first guess at the structure, which DFT may not use (12 atoms): 9 s on 4 vCPUs (AMD EPYC).", "r²SCAN single point, 23 runs (12 atoms): from 10 s (196 k-points, light settings) to 88 s (196 k-points, spin-polarised, light settings) on 4 vCPUs (AMD EPYC), summing to 11 min.", "r²SCAN single point, 49 runs (spin-polarised): from 14 s to 1.9 min (both of those: 12 atoms, 500 k-points) on 16 vCPUs (AMD EPYC), summing to 31 min.", "r²SCAN relaxation, 10 runs (12 atoms): from 10 s (256 k-points, 5 steps) to 2.9 min (256 k-points, spin-polarised, 10 steps) on 16 vCPUs (AMD EPYC), summing to 6.0 min.", "r²SCAN single point, 5 runs (12 atoms, spin-polarised): from 17 s (49 k-points) to 4.9 min (196 k-points, light settings) on 4 vCPUs (AMD EPYC), summing to 12 min.", "r²SCAN single point with band energies (12 atoms, 500 k-points, bands at 150 k-points, spin-polarised): 27 s on 16 vCPUs (AMD EPYC).", "Together these used 12 vCPU-hours."]}}